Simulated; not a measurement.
{"formula": "Sr2Pt4Ga3Sn", "space_group": "P-4m2", "property": "relaxed structure and formation energy", "method": {"name": "r²SCAN", "program": "our DFT code", "known_error": "On alloys and other crystals with few anions or none in our tests, it missed measured formation enthalpies by 0.05 eV per atom and volumes by 1.5% on average. Its competing phases and elements may have used any of our builds. Put on one zero, their energies agreed within 0.13 meV per atom in nine of ten, but about one magnetic run in fifty ended in another state."}, "notes": ["A learned potential took the relaxation's first steps, and DFT finished it. No distortion of lower symmetry was looked for, except any that an order of spins or orbitals brings, so the crystal may be unstable against one.", "The values with spin–orbit coupling rest on a further run, with no atom moved. All the others leave it out. In our tests on six compounds, our DFT code and VASP differed by 0.01 eV per atom on average in the coupling's effect on the formation energy.", "The hull is built from a list of measured and predicted phases of these elements, in the same method. Most of those were relaxed by a learned potential and then loosely by DFT, which in a few left the potential's cell as it was.", "In our tests the cohesive energies of 22 transition metals missed by 0.4 eV per atom on average, and a compound carries its elements' errors in proportion.", "The states at the Fermi level are averaged over about 0.1 eV.", "A label such as Pt1 counts that element's sites, in the structure's order.", "The formation energy is relative to fcc Sr (ferromagnetic in r²SCAN, unlike the real metal; the moments lower that metal by about 8 meV per Sr atom), fcc Pt, α-Ga and grey Sn.", "Our list of phases has no other structure of this formula, so none was compared.", "r²SCAN puts grey tin, the reference for Sn, about 0.1 eV per atom too far below white tin, the metal (against the real difference in Mehl et al., arXiv:2010.07168). So a metal's formation energy can be about 0.1 eV too high for each Sn atom, as our fit to measured intermetallics also finds, with a wide scatter. That changes its energy above the hull only where elemental Sn is a competing phase."], "structure": {"cell": {"a": 4.48, "c": 10.264}, "sites": [["Sr", "2g", 0, 0.5, 0.2389], ["Pt", "1a", 0, 0, 0], ["Pt", "1b", 0.5, 0.5, 0], ["Pt", "2g", 0, 0.5, 0.6376], ["Ga", "1c", 0.5, 0.5, 0.5], ["Ga", "2g", 0, 0.5, 0.882], ["Sn", "1d", 0, 0, 0.5]], "relaxed_in": "r²SCAN", "before_relaxation": {"source": "a calculated one from the Alexandria database", "space_group": "P-4m2", "cell": {"a": 4.544, "c": 10.254}, "sites": [["Sr", "2g", 0, 0.5, 0.2386], ["Pt", "1a", 0, 0, 0], ["Pt", "1b", 0.5, 0.5, 0], ["Pt", "2g", 0, 0.5, 0.6362], ["Ga", "1c", 0.5, 0.5, 0.5], ["Ga", "2g", 0, 0.5, 0.8823], ["Sn", "1d", 0, 0, 0.5]]}}, "values": {"formation_energy_eV_per_atom": -0.907, "energy_above_hull_meV_per_atom": 11, "cohesive_energy_eV_per_atom": 4.72, "band_gap_eV": 0.0, "states_at_fermi_level_per_eV_per_atom": 0.45, "unenhanced_sommerfeld_coefficient_mJ_per_K2_per_mol_of_atoms": 1.07, "density_g_per_cm3": 10.35, "volume_Å3_per_atom": 20.6, "magnetic_order": "none", "formation_energy_with_spin_orbit_eV_per_atom": -0.878, "band_gap_with_spin_orbit_eV": 0.0, "states_at_fermi_level_with_spin_orbit_per_eV_per_atom": 0.49, "dimensions_of_bonding": 3, "is_polar": false, "nearest_neighbours_Å": {"Pt–Ga": 2.51, "Pt–Sn": 2.65, "Sr–Pt": 3.32}, "neighbours": {"Sr": "8 Pt (4 at 3.32 and 4 at 3.41 Å), 6 Ga (4 at 3.40 and 2 at 3.49 Å) and 2 Sn at 3.49 Å", "Pt1 and Pt2": "4 Ga at 2.55 Å, 4 Pt at 3.17 Å and 4 Sr at 3.32 Å", "Pt3": "3 Ga (1 at 2.51 and 2 at 2.65 Å), 2 Sn at 2.65 Å and 4 Sr at 3.41 Å", "Ga1": "4 Pt at 2.65 Å, 4 Sn at 3.17 Å and 4 Sr at 3.49 Å [distorted cuboctahedron]", "Ga2": "5 Pt (1 at 2.51 and 4 at 2.55 Å) and 4 Sr at 3.40 Å", "Sn": "4 Pt at 2.65 Å, 4 Ga at 3.17 Å and 4 Sr at 3.49 Å [distorted cuboctahedron]"}, "shortest_distances_of_other_pairs_Å": {"Ga–Ga": 3.99}, "lowest_mixture_of_other_formulas": [{"formula": "SrPt2Ga2", "space_group": "P4/nmm", "share_of_atoms": 0.75, "formation_energy_eV_per_atom": -0.935, "structure_is_from": "Alexandria"}, {"formula": "SrPt2Sn2", "space_group": "P2_1/m", "share_of_atoms": 0.25, "formation_energy_eV_per_atom": -0.862, "structure_is_from": "OQMD"}], "energy_above_that_mixture_meV_per_atom": 11}, "notes_on_the_results": {"notes": ["No lower state came from starting with parallel or opposed spins."]}, "run_times": {"relaxation_and_ground_state": ["The learned potential PET-MAD, first guess at the structure, which DFT may not use (10 atoms): 14 s on 4 vCPUs (AMD EPYC).", "Our DFT code, r²SCAN single point, 9 runs (10 atoms): from 14 s (196 k-points, light settings) to 33 s (192 k-points, spin-polarised, light settings) on 4 vCPUs (AMD EPYC), summing to 3.5 min.", "Our DFT code, r²SCAN single point, 3 runs (20 atoms, spin-polarised, light settings): from 24 s (98 k-points) to 39 s (128 k-points) on 16 vCPUs (AMD EPYC), summing to 88 s.", "Our DFT code, r²SCAN relaxation (10 atoms, 196 k-points, 6 steps): 13 s on 16 vCPUs (AMD EPYC).", "Our DFT code, r²SCAN single point with band energies (10 atoms, 216 k-points, bands at 121 k-points): 22 s on 16 vCPUs (Intel Xeon).", "Our DFT code, r²SCAN single point with density of states (10 atoms, 147 k-points, 1,176-point k-mesh for the density of states): 16 s on 16 vCPUs (AMD EPYC).", "Our DFT code, r²SCAN+SOC single point with density of states (10 atoms, 147 k-points, 1,176-point k-mesh for the density of states): 50 s on 16 vCPUs (AMD EPYC).", "Together these used 65 vCPU-minutes."]}}